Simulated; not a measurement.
{"formula": "Au3O4", "space_group": "P2_1/c", "property": "Mössbauer parameters", "of": {"nucleus": "197Au"}, "method": {"name": "r²SCAN", "program": "dft", "known_error": "Those of linear gold(I) were 11 to 38% too small, and those of square-planar gold(III) up to 1.9 mm/s off, most of all where the measured one is near zero. These runs use the DFT code's usual PAW data, as the ground state did."}, "notes": ["The hyperfine field rests on the calculated magnetic order, leaves out its orbital and dipolar parts, which can be as large, and isn't given as a value. It has hardly been tested at this nucleus, and may be several times off.", "Spin–orbit coupling is left out, which can move the gradients at and beside Au. In our tests it moved some heavy elements' by next to nothing, and Bi's in Bi₂Se₃ by over half.", "The gradients are those of the magnetic state, whose order, uneven filling of the orbitals or slight distortion can give a site a gradient or an asymmetry that the structure's symmetry forbids.", "The remaining notes are on the crystal's structure and ground state.", "Without a U, r²SCAN can turn an insulating oxide or halide with moments into a metal.", "r²SCAN can give a metal moments that are too large, or that the real one lacks, and can choose the wrong order."], "caution": "The crystal's structure or ground state is in some doubt; see the notes after the results.", "structure": {"cell": {"a": 3.938, "b": 9.097, "c": 5.691, "beta": 106.13}, "sites": [["Au", "2a", 0, 0, 0], ["Au", "4e", 0.283, 0.1374, 0.5524], ["O", "4e", 0.0629, 0.19, 0.8318], ["O", "4e", 0.4485, 0.0456, 0.2704]], "relaxed_in": "r²SCAN", "starting_structure": "a guess, made by putting other elements into another crystal's structure, and relaxing or resizing it with learned potentials"}, "values": {"sites": {"Au1": {"isomer_shift_mm_per_s": null, "quadrupole_splitting_mm_per_s": 1.38, "Vzz_1e21_V_per_m2": 12.9, "asymmetry": 0.18, "Vzz_axis": "at 80° to its shortest bond (to O)", "contact_hyperfine_field_T": null}, "Au2": {"isomer_shift_mm_per_s": null, "quadrupole_splitting_mm_per_s": 0.97, "Vzz_1e21_V_per_m2": 8.42, "asymmetry": 0.73, "Vzz_axis": "at 88° to its shortest bond (to O)", "contact_hyperfine_field_T": null}}}, "ground_state": {"method": "r²SCAN", "program": "dft", "energy_above_hull_meV_per_atom": 50, "magnetic_order": "ferromagnetic", "kind_of_order_is_decided_in_this_method": false}, "notes_on_the_results": {"notes": ["The parameters are for atoms at rest. Velocities are for the γ ray of 77.3 keV. The splitting has the sign of eQVzz, for the ground level's tabulated quadrupole moment Q of +547 mb (Stone, IAEA, INDC(NDS)-0833, 2021). A site's number counts its element's sites in the structure's order.", "At Au1 the isomer shift comes out as +0.41 mm/s.", "At Au1 the calculation gives a contact hyperfine field of +5.3 T, counted as positive along the crystal's net spin moment.", "At Au2 the isomer shift comes out as −0.43 mm/s.", "At Au2 the calculation gives a contact hyperfine field of −37.2 T, counted as positive along the crystal's net spin moment.", "By Löwdin's projections in the DFT code, Au1's d orbitals hold 9.05 electrons, and dxy + dx²−y² − (dxz + dyz)/2 − dz² is −0.55, with z along the axis of Vzz; Au2's d orbitals hold 9.13 electrons, and dxy + dx²−y² − (dxz + dyz)/2 − dz² is −0.57, with z along the axis of Vzz. These counts move charge from anions to cations, so they compare only between sites with like neighbours, and to about 0.03 electron. A positive imbalance makes Vzz more positive, but uneven p orbitals, which aren't counted, often outweigh it.", "The isomer shift is against a source in Pt, from the density at the nucleus by a straight line that is fitted to the measured shifts of 12 sites. It misses those by nearly a fifth of their range, so the shift isn't given as a value.", "The remaining notes are on the crystal's structure and ground state.", "The magnetic order is undecided, since the lowest states are too close to rank with confidence."]}, "run_times": {"this_property": ["r²SCAN single point with electric field gradients (14 atoms, 960 k-points, spin-polarised): 76 s on 16 vCPUs (Intel Xeon).", "r²SCAN single point with electric field gradients on a coarser k-mesh as a check (14 atoms, 462 k-points, spin-polarised): 76 s on 16 vCPUs (Intel Xeon).", "r²SCAN single point (14 atoms, 462 k-points, spin-polarised): 59 s on 16 vCPUs (AMD EPYC).", "Together these used 56 vCPU-minutes."]}}